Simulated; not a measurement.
{"formula": "BaLa2CuS5", "space_group": "I4/mcm", "property": "band gap", "method": {"name": "HSE06, without phonons or spin–orbit coupling", "program": "dft", "known_error": "In our tests HSE06 left no gap in two magnets that are measured to have one of about 1 eV or more."}, "notes": ["The calculation keeps the crystal's symmetry, so it could miss a gap that needs orbitals or charges to order, or atoms to pair."], "caution": "Some of these results are doubtful; see the notes after them.", "values": {"band_gap_eV": 0.0, "sizes_of_the_largest_moments_within_atomic_spheres_μB": {"Cu": 0.31, "S": 0.1}}, "structure": {"cell": {"a": 7.952, "c": 13.597}, "sites": [["Ba", "4a", 0, 0, 0.25], ["La", "8h", 0.1623, 0.6623, 0], ["Cu", "4b", 0, 0.5, 0.25], ["S", "4c", 0, 0, 0], ["S", "16l", 0.1469, 0.6469, 0.3635]], "relaxed_in": "r²SCAN", "starting_structure": "a calculated one from the Alexandria database"}, "ground_state": {"method": "r²SCAN", "program": "dft", "energy_above_hull_meV_per_atom": 46, "band_gap_eV": 0.0, "magnetic_order": "antiferromagnetic", "kind_of_order_is_decided_in_this_method": false}, "notes_on_the_results": {"notes": ["HSE06's result is from a start with a U on the d or f orbitals (but none in the result), which ends 2 meV per atom below the usual start, with no atom moved.", "HSE06's run for the gap ends with other moments than the ground state's: the net moment per formula unit goes from 0.00 to 1.00 μB.", "The remaining notes are on the crystal's structure and ground state.", "The magnetic order is undecided, since the lowest states are too close to rank with confidence. DFT often gives a metal weak moments that the real one lacks, so this one's may not be real."]}, "run_times": {"this_property": ["HSE06 single point with band energies, 2 runs (36 atoms, 18 k-points, bands at 9 k-points, spin-polarised): 34 to 44 min each on 32 vCPUs (Intel Xeon).", "PBEsol+U single point (36 atoms, 4 k-points, spin-polarised): 29 s on 4 vCPUs (Intel Xeon).", "HSE06 single point (36 atoms, 18 k-points, spin-polarised): 30 min on 32 vCPUs (Intel Xeon).", "Together these used 58 vCPU-hours."]}}